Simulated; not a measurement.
{"formula": "Ca3Al2Ge3", "space_group": "Pnma", "property": "a calculation that gave no result", "of": {"calculation": "the Boltzmann equation for a metal", "settings": {"spin-orbit": false, "functional": "PBEsol"}}, "method": {"name": "An attempt at harmonic phonons and their coupling to the electrons by linear response in PBEsol, without spin–orbit coupling, and then at the Boltzmann equation", "program": "dft"}, "caution": "The crystal's structure or ground state is in some doubt; see the notes after the results.", "structure": {"cell": {"a": 11.393, "b": 4.331, "c": 14.775}, "sites": [["Ca", "4c", 0.1055, 0.25, 0.0618], ["Ca", "4c", 0.1231, 0.25, 0.7967], ["Ca", "4c", 0.3947, 0.25, 0.9336], ["Al", "4c", 0.1381, 0.25, 0.2902], ["Al", "4c", 0.1846, 0.25, 0.589], ["Ge", "4c", 0.2988, 0.25, 0.4337], ["Ge", "4c", 0.3602, 0.25, 0.7003], ["Ge", "4c", 0.4287, 0.25, 0.1366]], "relaxed_in": "r²SCAN", "starting_structure": "a calculated one from the Materials Project"}, "ground_state": {"method": "r²SCAN", "program": "dft", "energy_above_hull_meV_per_atom": 0, "magnetic_order": "none"}, "notes_on_the_results": {"notes": ["No value is given. The calculation needed more memory than a run is given here. For the linear response, the crystal was first relaxed again in PBEsol, where its volume is 2.5% smaller. It's in PBEsol since the DFT code's linear response in r²SCAN could have outlasted the time that we give a run.", "The remaining notes are on the crystal's structure and ground state.", "The ground state's bands, in r²SCAN, touch or overlap only slightly, and that functional can close a real gap."]}, "run_times": {"this_calculation": ["PBEsol single point (32 atoms, 12 k-points): 19 s on 4 vCPUs (AMD EPYC).", "PBEsol single point (32 atoms, 144 k-points): 20 s on 16 vCPUs (AMD EPYC).", "PBEsol relaxation (32 atoms, 60 k-points, 6 steps): 35 s on 16 vCPUs (Intel Xeon).", "PBEsol DFPT electron–phonon coupling with its ground state, Boltzmann resistivity and Eliashberg equations, out of memory (32 atoms, 81 k-points, 3-point q-mesh): 2.8 h on 60 vCPUs (Intel Xeon).", "PBEsol DFPT electron–phonon coupling with its ground state, Boltzmann resistivity and Eliashberg equations, out of memory (32 atoms, 81 k-points, 3-point q-mesh): 2.8 h on 60 vCPUs (Intel Xeon).", "Together these used 336 vCPU-hours."]}}